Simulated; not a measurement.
{"material": "amorphous SiO₂/largely crystalline HfO₂ with an oxide layer of 50% Al and 50% Dy", "family": "dipole layers between amorphous silica and largely crystalline hafnia", "design": {"dopant": "Al", "codopant": "Dy", "share": 50}, "added_cations_1e14_per_cm2": {"Al": 3.63, "Dy": 3.63}, "method": "Learned potentials made this structure. NEP89 quenched the two films, and PET-MAD relaxed them, and then, with every mass set to 25 u, melted the middle of the stack at 5000 K, held it at 3200 K for 4.5 ps, cooled it to 1400 K in 9 ps and then to 100 K, and relaxed it. r²SCAN in our DFT code at 500 eV (PAW, Γ point, dipole correction) then relaxed it for up to 12 steps, towards 0.12 eV/Å. Atoms tagged 0 stayed where the potentials put them, and those tagged 2 moved as one body. The undoped stacks' and crystalline oxides' values were calculated beforehand in our DFT code, with the same PAW files. A threshold shift is the vacuum step of a blank, which is the same stack with a layer of HfO₂, less this stack's. The learned potential is poor for open 4f shells, so it melted Y in place of Dy, and only the DFT relaxation tells the two apart. There Dy is trivalent, with its 4f electrons held in the core, so their levels are left out of the gap.", "check_against_measurements": "This method missed its check: for six elements, differences between mean shifts were 0.32 V off, where 0.25 was allowed and predicting no change gives 0.44. That supports a large change's direction, and not its size. The other quantities are unchecked. Measured with Al alone, in other stacks: +40 mV for each 10¹⁴/cm² (Suarez-Segovia et al., IEEE Electron Device Letters), and +0.12 V for 0.56 nm of its oxide (Zheng et al., IEEE Transactions on Electron Devices, 2022). Measured with Dy alone, in other stacks: about −0.25 V from a 1 nm cap, of which an unknown share reached the interface (Van Elshocht et al., Journal of Vacuum Science and Technology B 27, 209, 2009).", "limits": "There is no silicon channel, gate metal or fixed charge, and the layer was put at the interface by hand. The potentials have no explicit long-range electrostatics. PET-MAD's energies favour large dipoles more than r²SCAN's do, so it probably exaggerates differences between layers. The slab's free faces can set its gap. The melt's height is fixed by an assumed volume for each oxide, which the added thickness mostly repeats.", "note": "This is one small glass. Its step scatters from glass to glass by 0.6 to 1.2 V, depending on the layer, so only the mean of many is a prediction. A state's shares are as our DFT code divides it among the atoms, and another division would give other shares.", "caution": "Some of these results are doubtful; see the notes after them.", "zero_of_the_shifts": "The blank only adds HfO₂ to HfO₂, which should shift nothing, yet its vacuum step lies 0.26 ± 0.05 V from that of the stack with no layer, for an unknown cause. So the zero of these shifts is unsure by about that much, and those from the blank were mostly more negative than the measured ones. This layer's mean shift is negative from the blank and positive from the stack with no layer, so the calculation doesn't show which way it moves a threshold.", "threshold_shift_of_all_cells_V": {"mean": -0.203, "standard_error": 0.077, "cells": 127, "mean_from_the_stack_with_no_layer": 0.067}, "r2SCAN": {"vacuum_step_hafnia_less_silica_eV": -1.532, "slab_gap_eV": 4.282, "highest_filled_state_shares": {"O": 0.95, "Si": 0.03, "Hf": 0.0, "Al": 0.0, "Dy": 0.01}, "lowest_empty_state_shares": {"O": 0.4, "Si": 0.0, "Hf": 0.6, "Al": 0.0, "Dy": 0.0}, "threshold_shift_V": 0.765, "largest_force_left_eV_per_angstrom": 0.115, "dopants": {"Al": {"effective_coordination_number": 3.95, "oxygen_bond_angstrom": 1.771, "share_of_its_oxygens_on_Si": 0.08, "share_of_its_oxygens_on_Hf": 0.69}, "Dy": {"effective_coordination_number": 4.88, "oxygen_bond_angstrom": 2.253, "share_of_its_oxygens_on_Si": 0.32, "share_of_its_oxygens_on_Hf": 0.58}}, "Si_O_Si_bridges": 45, "oxygens_on_one_Si": 6, "O_O_bonds": 0}, "structure_from_the_learned_potentials": {"cell_angstrom": [10.5, 10.5, 29.0], "elements": "O Si Si O O Si Si O O Si O O O O O O Si Si O O O O O Si O O O O O Si O O Si Si Si O O O O O Si O Si O O Si O Si O O O O O O Si Si Si O Si O Si O O O O O Si Si Si O O O O O Hf O O O O O Hf O Hf O Hf O O O O Hf O O O O O Hf O Hf Hf O Hf O O Hf Hf O O O O Hf O O Hf O O Hf Hf O Hf Hf O Hf Hf O O O Hf O O O O Hf O Hf O O Hf Hf O O O O O O O O O Al Al O O Al Dy O O O Al Dy O O Dy O O Dy", "tags": "10001001011011011111001100001111101001110010110010011001110010110010011122221221212122121122222112222121121211221221121211111121211221122211111111111111111111111111", "positions_angstrom": [[0.648, 3.351, 10.863], [0.858, 0.258, 6.717], [0.683, 7.931, 6.369], [0.767, 7.976, 7.999], [6.791, 2.581, 12.936], [5.648, 7.048, 6.623], [1.409, 3.101, 6.782], [4.503, 6.009, 12.567], [6.904, 7.275, 5.571], [2.588, 1.649, 12.53], [0.402, 8.702, 12.379], [8.52, 2.298, 8.244], [3.845, 2.083, 13.396], [6.897, 0.064, 12.25], [2.857, 6.079, 8.089], [2.171, 0.055, 12.709], [2.932, 6.549, 12.491], [7.627, 1.54, 12.104], [9.698, 6.529, 11.342], [2.016, 9.163, 10.293], [10.346, 3.455, 6.524], [1.143, 9.414, 5.835], [1.215, 2.338, 13.123], [9.751, 8.166, 11.324], [4.306, 6.373, 5.968], [8.108, 4.556, 7.023], [7.948, 8.412, 7.656], [8.141, 2.042, 5.771], [8.273, 8.596, 11.7], [7.997, 2.922, 9.673], [10.307, 4.833, 15.928], [2.376, 6.291, 10.932], [5.56, 6.554, 11.448], [8.178, 8.204, 6.035], [6.857, 9.245, 11.296], [1.36, 10.481, 8.24], [1.685, 6.778, 5.841], [2.667, 1.843, 10.88], [6.587, 9.475, 9.696], [3.035, 8.179, 12.525], [8.206, 0.493, 6.325], [6.148, 6.028, 7.772], [9.226, 4.676, 14.657], [6.993, 0.261, 7.42], [9.926, 4.199, 13.251], [1.946, 9.166, 11.918], [1.627, 2.932, 8.369], [8.802, 3.104, 6.848], [10.027, 8.979, 9.934], [5.395, 8.51, 7.353], [6.852, 3.969, 9.274], [8.795, 3.97, 10.725], [4.798, 6.294, 10.016], [9.749, 0.4, 6.839], [2.838, 5.842, 6.495], [2.001, 3.042, 9.981], [8.477, 5.596, 10.808], [7.032, 5.854, 11.527], [6.639, 9.308, 8.088], [1.596, 1.596, 6.149], [10.429, 2.958, 12.324], [2.412, 4.269, 6.209], [5.753, 8.147, 11.718], [7.51, 1.664, 10.485], [9.667, 7.594, 5.846], [8.064, 9.692, 5.33], [3.29, 5.747, 9.672], [0.899, 9.18, 9.09], [7.376, 5.182, 8.34], [8.358, 6.071, 9.247], [9.274, 1.743, 12.363], [3.179, 4.153, 9.894], [4.618, 6.477, 21.859], [4.288, 8.227, 23.67], [3.139, 9.977, 23.244], [7.096, 4.727, 23.623], [0.788, 2.972, 17.905], [9.541, 8.23, 23.667], [7.139, 9.981, 21.664], [5.808, 3.005, 18.074], [0.475, 1.228, 22.137], [0.713, 6.415, 18.012], [5.732, 4.727, 22.145], [8.483, 8.105, 19.669], [3.142, 2.977, 23.241], [1.844, 4.733, 23.62], [2.622, 4.487, 16.255], [7.145, 6.471, 21.662], [8.649, 2.856, 17.766], [7.464, 9.924, 19.585], [4.615, 2.977, 21.851], [4.614, 9.98, 21.859], [9.866, 6.481, 21.854], [1.843, 1.228, 23.61], [9.54, 4.733, 23.67], [2.127, 9.921, 19.549], [3.251, 4.738, 19.386], [8.395, 6.478, 23.247], [5.73, 1.23, 22.148], [9.538, 1.223, 23.665], [8.393, 2.978, 23.252], [0.738, 1.267, 19.969], [1.89, 2.981, 21.657], [2.105, 3.005, 19.575], [4.308, 4.691, 17.461], [7.145, 2.978, 21.666], [0.786, 9.989, 18.043], [9.866, 2.982, 21.862], [8.484, 1.238, 19.742], [9.958, 1.127, 18.313], [9.86, 9.978, 21.849], [7.099, 8.227, 23.616], [9.938, 4.744, 18.062], [1.89, 9.975, 21.656], [1.894, 6.477, 21.657], [7.264, 3.03, 19.522], [7.305, 6.357, 19.516], [4.284, 1.232, 23.669], [4.774, 8.149, 18.197], [3.142, 6.476, 23.245], [3.251, 1.217, 19.816], [4.735, 1.283, 18.436], [2.126, 6.458, 19.495], [5.843, 6.333, 18.029], [0.73, 4.676, 19.922], [2.371, 9.032, 15.5], [0.481, 4.732, 22.142], [5.461, 4.684, 15.81], [1.846, 8.23, 23.614], [7.161, 1.028, 15.638], [0.742, 8.218, 19.926], [8.393, 9.977, 23.246], [7.096, 1.232, 23.624], [9.952, 8.229, 18.127], [5.962, 8.225, 19.89], [4.286, 4.723, 23.664], [0.479, 8.231, 22.139], [5.728, 8.229, 22.145], [8.561, 4.682, 19.562], [6.088, 10.171, 18.075], [6.112, 4.71, 20.098], [5.98, 1.266, 20.045], [8.766, 9.936, 17.986], [3.372, 6.7, 17.551], [3.524, 9.972, 17.907], [2.012, 1.224, 15.873], [2.066, 6.099, 13.739], [8.437, 2.124, 16.092], [3.164, 10.417, 16.17], [8.392, 6.036, 14.519], [10.351, 8.217, 16.13], [6.203, 10.217, 16.271], [0.501, 10.062, 15.139], [8.169, 3.519, 15.135], [8.552, 6.402, 17.689], [5.904, 8.462, 16.235], [2.004, 2.851, 16.538], [5.568, 2.624, 14.604], [3.336, 2.7, 17.778], [3.285, 8.171, 19.671], [6.902, 6.418, 15.959], [9.876, 1.159, 16.2], [4.729, 0.728, 16.054], [1.639, 6.62, 15.781]]}, "structure_after_r2SCAN": {"cell_angstrom": [10.5, 10.5, 29.0], "elements": "O Si Si O O Si Si O O Si O O O O O O Si Si O O O O O Si O O O O O Si O O Si Si Si O O O O O Si O Si O O Si O Si O O O O O O Si Si Si O Si O Si O O O O O Si Si Si O O O O O Hf O O O O O Hf O Hf O Hf O O O O Hf O O O O O Hf O Hf Hf O Hf O O Hf Hf O O O O Hf O O Hf O O Hf Hf O Hf Hf O Hf Hf O O O Hf O O O O Hf O Hf O O Hf Hf O O O O O O O O O Al Al O O Al Dy O O O Al Dy O O Dy O O Dy", "tags": "10001001011011011111001100001111101001110010110010011001110010110010011122221221212122121122222112222121121211221221121211111121211221122211111111111111111111111111", "positions_angstrom": [[0.674, 3.237, 10.78], [0.858, 0.258, 6.717], [0.683, 7.931, 6.369], [0.767, 7.976, 7.999], [6.752, 2.539, 12.758], [5.648, 7.048, 6.623], [1.409, 3.101, 6.782], [4.522, 5.866, 12.489], [6.904, 7.275, 5.571], [2.582, 1.497, 12.422], [0.43, 8.642, 12.373], [8.52, 2.298, 8.244], [3.794, 1.999, 13.295], [6.834, -0.002, 12.2], [2.857, 6.079, 8.089], [2.331, -0.113, 12.61], [2.937, 6.349, 12.375], [7.578, 1.454, 11.983], [9.719, 6.497, 11.316], [2.039, 9.047, 10.251], [10.346, 3.455, 6.524], [1.143, 9.414, 5.835], [1.164, 2.088, 12.99], [9.758, 8.128, 11.304], [4.306, 6.373, 5.968], [8.108, 4.556, 7.023], [7.948, 8.412, 7.656], [8.141, 2.042, 5.771], [8.296, 8.573, 11.734], [7.969, 2.894, 9.65], [10.248, 4.488, 15.666], [2.376, 6.188, 10.823], [5.581, 6.456, 11.402], [8.178, 8.204, 6.035], [6.854, 9.159, 11.286], [1.36, 10.481, 8.24], [1.685, 6.778, 5.841], [2.692, 1.732, 10.788], [6.591, 9.398, 9.697], [3.035, 7.973, 12.479], [8.206, 0.493, 6.325], [6.148, 6.028, 7.772], [9.152, 4.388, 14.436], [6.993, 0.261, 7.42], [9.922, 4.003, 13.067], [2.008, 9.012, 11.868], [1.627, 2.932, 8.369], [8.802, 3.104, 6.848], [10.032, 8.999, 9.952], [5.395, 8.51, 7.353], [6.852, 3.969, 9.274], [8.822, 3.91, 10.667], [4.825, 6.239, 9.968], [9.749, 0.4, 6.839], [2.838, 5.842, 6.495], [2.054, 2.975, 9.939], [8.512, 5.537, 10.784], [7.057, 5.779, 11.483], [6.639, 9.308, 8.088], [1.596, 1.596, 6.149], [10.423, 2.762, 12.177], [2.412, 4.269, 6.209], [5.78, 8.042, 11.727], [7.441, 1.6, 10.376], [9.667, 7.594, 5.846], [8.064, 9.692, 5.33], [3.332, 5.664, 9.612], [0.899, 9.18, 9.09], [7.376, 5.182, 8.34], [8.378, 6.054, 9.238], [9.235, 1.585, 12.198], [3.259, 4.065, 9.852], [4.524, 6.001, 21.438], [4.194, 7.75, 23.249], [3.045, 9.501, 22.823], [7.002, 4.251, 23.202], [0.716, 2.507, 17.501], [9.447, 7.754, 23.246], [7.045, 9.504, 21.243], [5.757, 2.513, 17.603], [0.381, 0.751, 21.716], [0.612, 5.971, 17.689], [5.638, 4.25, 21.724], [8.377, 7.648, 19.304], [3.048, 2.5, 22.82], [1.75, 4.256, 23.199], [2.527, 4.06, 15.914], [7.051, 5.995, 21.241], [8.588, 2.4, 17.419], [7.367, 9.467, 19.176], [4.521, 2.501, 21.43], [4.52, 9.503, 21.438], [9.772, 6.004, 21.433], [1.749, 0.751, 23.189], [9.446, 4.256, 23.249], [2.025, 9.474, 19.13], [3.148, 4.282, 19.018], [8.301, 6.001, 22.826], [5.636, 0.753, 21.728], [9.444, 0.747, 23.244], [8.299, 2.502, 22.831], [0.654, 0.792, 19.554], [1.796, 2.505, 21.236], [2.026, 2.533, 19.163], [4.196, 4.273, 17.105], [7.051, 2.501, 21.245], [0.686, 9.519, 17.62], [9.772, 2.505, 21.441], [8.399, 0.764, 19.344], [9.868, 0.65, 17.918], [9.766, 9.501, 21.428], [7.005, 7.75, 23.195], [9.864, 4.277, 17.737], [1.796, 9.498, 21.236], [1.8, 6.0, 21.236], [7.172, 2.561, 19.1], [7.2, 5.894, 19.11], [4.19, 0.755, 23.248], [4.674, 7.727, 17.817], [3.048, 6.0, 22.824], [3.166, 0.754, 19.402], [4.646, 0.822, 18.011], [2.053, 6.02, 19.113], [5.727, 5.921, 17.649], [0.63, 4.186, 19.525], [2.274, 8.549, 15.18], [0.387, 4.255, 21.722], [5.35, 4.328, 15.476], [1.752, 7.753, 23.193], [7.09, 0.644, 15.301], [0.65, 7.772, 19.532], [8.299, 9.5, 22.825], [7.002, 0.755, 23.204], [9.833, 7.741, 17.771], [5.859, 7.787, 19.492], [4.192, 4.247, 23.243], [0.385, 7.754, 21.718], [5.634, 7.752, 21.724], [8.45, 4.225, 19.195], [5.998, 9.706, 17.665], [5.988, 4.228, 19.656], [5.886, 0.8, 19.621], [8.667, 9.46, 17.584], [3.259, 6.263, 17.205], [3.428, 9.515, 17.507], [1.933, 0.757, 15.523], [2.014, 5.748, 13.494], [8.384, 1.727, 15.728], [3.084, 9.958, 15.765], [8.331, 5.736, 14.239], [10.24, 7.727, 15.787], [6.127, 9.793, 15.864], [0.385, 9.562, 14.851], [8.116, 3.212, 14.91], [8.441, 5.96, 17.339], [5.793, 8.047, 15.816], [1.941, 2.4, 16.139], [5.547, 2.32, 14.445], [3.27, 2.264, 17.386], [3.197, 7.734, 19.294], [6.755, 6.037, 15.587], [9.789, 0.728, 15.815], [4.646, 0.276, 15.678], [1.548, 6.223, 15.506]]}, "notes_on_the_results": {"known_limit": "Where our DFT code holds a lanthanide's 4f shell in the core, it uses pslibrary's PAW files with an added f projector. That projector was set by agreement with VASP, so a repeat in VASP isn't wholly independent. "}, "run_times": ["melt and quench of 2 cells with the learned potential PET-MAD, 64 runs (164 atoms): 2,225 to 6,183 s each on 4 vCPUs (AMD EPYC, Intel Xeon).", "r²SCAN relaxation in our DFT code, 128 runs (164 atoms): 113 to 864 s each on 16 vCPUs (AMD EPYC, Intel Xeon).", "HSE06 single point in our DFT code, 4 runs (164 atoms): 510 to 821 s each on 16 vCPUs (AMD EPYC, Intel Xeon)."]}